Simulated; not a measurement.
{"material": "amorphous SiO₂/largely crystalline HfO₂ with an oxide layer of 75% Mo and 25% Dy", "family": "dipole layers between amorphous silica and largely crystalline hafnia", "design": {"dopant": "Mo", "codopant": "Dy", "share": 25}, "added_cations_1e14_per_cm2": {"Dy": 1.81, "Mo": 5.44}, "method": "Learned potentials made this structure. NEP89 quenched the two films, and PET-MAD relaxed them, and then, with every mass set to 25 u, melted the middle of the stack at 5000 K, held it at 3200 K for 4.5 ps, cooled it to 1400 K in 9 ps and then to 100 K, and relaxed it. r²SCAN in our DFT code at 500 eV (PAW, Γ point, dipole correction) then relaxed it for up to 12 steps, towards 0.12 eV/Å. Atoms tagged 0 stayed where the potentials put them, and those tagged 2 moved as one body. The undoped stacks' and crystalline oxides' values were calculated beforehand in our DFT code, with the same PAW files. A threshold shift is the vacuum step of a blank, which is the same stack with a layer of HfO₂, less this stack's. The learned potential is poor for open 4f shells, so it melted Y in place of Dy, and only the DFT relaxation tells the two apart. There Dy is trivalent, with its 4f electrons held in the core, so their levels are left out of the gap.", "check_against_measurements": "This method missed its check: for six elements, differences between mean shifts were 0.32 V off, where 0.25 was allowed and predicting no change gives 0.44. That supports a large change's direction, and not its size. The other quantities are unchecked. Measured with Dy alone, in other stacks: about −0.25 V from a 1 nm cap, of which an unknown share reached the interface (Van Elshocht et al., Journal of Vacuum Science and Technology B 27, 209, 2009). No measured shift was compared for Mo.", "limits": "There is no silicon channel, gate metal or fixed charge, and the layer was put at the interface by hand. The potentials have no explicit long-range electrostatics. PET-MAD's energies favour large dipoles more than r²SCAN's do, so it probably exaggerates differences between layers. The slab's free faces can set its gap. The melt's height is fixed by an assumed volume for each oxide, which the added thickness mostly repeats.", "note": "This is one small glass. Its step scatters from glass to glass by 0.6 to 1.2 V, depending on the layer, so only the mean of many is a prediction. A state's shares are as our DFT code divides it among the atoms, and another division would give other shares.", "caution": "Some of these results are doubtful; see the notes after them.", "zero_of_the_shifts": "The blank only adds HfO₂ to HfO₂, which should shift nothing, yet its vacuum step lies 0.26 ± 0.05 V from that of the stack with no layer, for an unknown cause. So the zero of these shifts is unsure by about that much, and those from the blank were mostly more negative than the measured ones. This layer's mean shift is negative from the blank and positive from the stack with no layer, so the calculation doesn't show which way it moves a threshold.", "threshold_shift_of_all_cells_V": {"mean": -0.153, "standard_error": 0.077, "cells": 123, "mean_from_the_stack_with_no_layer": 0.105}, "r2SCAN": {"vacuum_step_hafnia_less_silica_eV": -1.22, "slab_gap_eV": 2.365, "highest_filled_state_shares": {"O": 0.95, "Si": 0.0, "Hf": 0.04, "Mo": 0.01, "Dy": 0.0}, "lowest_empty_state_shares": {"O": 0.36, "Si": 0.0, "Hf": 0.05, "Mo": 0.59, "Dy": 0.0}, "threshold_shift_V": -0.461, "largest_force_left_eV_per_angstrom": 0.113, "dopants": {"Dy": {"effective_coordination_number": 5.11, "oxygen_bond_angstrom": 2.281, "share_of_its_oxygens_on_Si": 0.18, "share_of_its_oxygens_on_Hf": 0.64}, "Mo": {"effective_coordination_number": 4.04, "oxygen_bond_angstrom": 1.791, "share_of_its_oxygens_on_Si": 0.16, "share_of_its_oxygens_on_Hf": 0.44}}, "Si_O_Si_bridges": 43, "oxygens_on_one_Si": 10, "O_O_bonds": 0}, "structure_from_the_learned_potentials": {"cell_angstrom": [10.5, 10.5, 31.0], "elements": "O O Si O O Si O Si Si O O O Si O O O O O O O O O O Si O O O O O Si Si O Si Si O O O O Si O O O O Si Si O Si Si Si O O Si Si O Si O O O Si O O O Si O Si O O Si O O O Si O O Hf O O O Hf O Hf O O O O O O Hf O O Hf O O O O O Hf O Hf O Hf O Hf O Hf Hf O Hf Hf Hf O Hf O O Hf O O Hf O Hf O Hf O O O O O O O O Hf Hf O Hf O O O O Hf O Hf O O O O O Mo O Mo Mo O O O O O Mo O O O O Dy O Mo O O Mo O O O O O Dy O", "tags": "10111001000001111011110001100110010111100010001010000010110100100001101012122121121112211211112112221122221222212121212211221221111211122221121211111111111111111111111111111", "positions_angstrom": [[6.526, 7.923, 11.574], [4.267, 9.809, 9.044], [2.159, 2.58, 10.663], [6.914, 2.526, 14.05], [0.799, 1.948, 11.345], [1.011, 0.326, 6.997], [6.202, 9.382, 7.124], [8.144, 0.129, 12.29], [4.406, 6.244, 7.465], [1.91, 1.123, 5.895], [3.037, 5.492, 7.856], [6.726, 3.792, 5.436], [10.164, 8.204, 6.884], [0.906, 6.713, 10.606], [1.76, 0.059, 13.003], [3.13, 3.09, 11.83], [9.543, 0.751, 12.959], [7.624, 4.59, 7.854], [2.338, 9.438, 10.728], [6.938, 9.901, 13.184], [1.424, 5.305, 12.784], [2.987, 1.371, 10.004], [8.337, 10.475, 8.114], [10.288, 6.881, 9.425], [7.386, 8.302, 9.162], [1.847, 3.779, 9.591], [8.626, 9.471, 11.254], [5.408, 3.419, 7.718], [9.9, 5.67, 8.419], [2.632, 9.34, 12.318], [5.812, 8.728, 12.827], [10.489, 1.35, 7.702], [3.357, 1.663, 6.422], [0.949, 6.747, 12.256], [8.288, 2.269, 6.782], [10.053, 6.963, 13.177], [1.965, 7.919, 12.723], [2.863, 5.918, 17.293], [7.876, 8.142, 10.673], [9.252, 4.658, 5.932], [2.946, 2.609, 7.703], [0.332, 9.541, 6.271], [4.279, 9.322, 12.576], [2.288, 4.052, 8.031], [7.985, 3.82, 6.464], [8.599, 2.178, 9.418], [7.73, 2.666, 10.679], [4.647, 9.438, 7.503], [2.839, 10.363, 9.523], [0.233, 6.815, 6.249], [1.908, 10.267, 8.221], [6.268, 4.406, 8.707], [8.918, 1.454, 8.02], [4.84, 5.424, 6.1], [3.815, 4.854, 16.55], [10.433, 8.205, 8.498], [5.085, 5.617, 15.796], [6.543, 3.652, 10.119], [7.622, 9.087, 7.777], [8.98, 6.977, 10.471], [4.16, 0.255, 6.65], [5.475, 5.844, 8.674], [0.649, 1.29, 12.852], [4.175, 7.852, 7.256], [10.364, 5.351, 6.887], [8.543, 8.26, 6.724], [1.026, 4.237, 7.03], [5.367, 6.014, 14.232], [5.642, 7.599, 13.996], [4.233, 2.712, 5.506], [7.345, 1.316, 11.483], [5.255, 3.833, 6.121], [0.156, 6.046, 20.088], [6.691, 0.777, 25.504], [6.82, 2.72, 21.377], [6.694, 4.276, 25.514], [1.44, 0.775, 25.504], [8.073, 0.935, 21.184], [2.735, 9.517, 25.135], [8.014, 7.754, 21.664], [6.805, 6.037, 21.374], [9.461, 2.525, 23.745], [5.59, 0.87, 21.872], [2.566, 6.509, 19.688], [2.808, 2.417, 20.05], [9.132, 7.777, 25.556], [6.739, 6.023, 23.552], [0.915, 6.272, 18.147], [1.648, 1.762, 16.785], [6.736, 9.526, 23.547], [1.652, 6.227, 21.451], [8.192, 5.988, 19.804], [2.917, 7.832, 21.774], [5.518, 7.77, 21.871], [6.74, 2.533, 23.55], [0.11, 4.38, 18.111], [9.503, 4.26, 20.087], [1.488, 6.021, 23.552], [2.738, 2.52, 25.138], [6.692, 7.778, 25.506], [6.836, 9.544, 21.392], [5.629, 4.332, 21.872], [7.987, 9.523, 25.131], [4.208, 9.519, 23.745], [0.074, 0.774, 24.031], [7.988, 2.523, 25.135], [2.983, 9.588, 19.839], [7.988, 6.024, 25.137], [2.736, 6.018, 25.14], [0.073, 7.774, 24.031], [3.881, 7.771, 25.562], [4.126, 0.847, 20.222], [3.886, 4.269, 25.564], [4.15, 0.944, 18.039], [5.322, 7.771, 24.034], [0.334, 7.786, 21.848], [4.21, 6.021, 23.752], [2.706, 4.044, 13.453], [1.44, 7.77, 25.507], [0.077, 4.274, 24.035], [0.738, 4.266, 21.74], [1.741, 9.526, 21.446], [9.132, 0.771, 25.556], [9.459, 9.525, 23.739], [5.741, 6.518, 19.653], [3.88, 0.766, 25.558], [1.49, 2.53, 23.551], [10.35, 8.746, 15.354], [10.28, 2.333, 20.191], [0.284, 0.623, 21.87], [4.233, 7.87, 20.104], [5.327, 4.273, 24.038], [8.172, 7.06, 15.667], [1.479, 2.309, 21.425], [4.117, 1.877, 15.308], [4.213, 2.523, 23.751], [1.486, 9.522, 23.548], [9.136, 4.272, 25.558], [5.322, 0.771, 24.032], [7.771, 3.244, 19.47], [9.418, 7.778, 20.205], [1.443, 4.273, 25.513], [5.46, 9.576, 19.99], [9.46, 6.024, 23.748], [0.199, 9.545, 19.935], [4.626, 7.959, 17.721], [3.261, 1.053, 16.528], [9.569, 7.334, 18.186], [3.174, 8.058, 16.652], [9.497, 0.511, 19.986], [6.852, 5.33, 13.818], [4.286, 5.246, 13.35], [7.12, 4.637, 17.427], [2.712, 4.136, 15.547], [8.259, 4.246, 21.702], [9.818, 7.186, 15.051], [8.223, 9.427, 19.824], [6.755, 1.951, 17.11], [0.35, 5.996, 15.968], [1.622, 8.146, 17.507], [0.532, 3.538, 16.09], [9.27, 0.904, 18.375], [6.303, 3.188, 18.132], [4.557, 3.787, 17.536], [1.06, 2.474, 13.92], [7.865, 3.832, 13.635], [8.439, 3.593, 11.867], [5.562, 2.376, 19.751], [2.835, 0.688, 21.845], [3.135, 7.291, 15.13], [3.18, 9.815, 15.946], [7.255, 6.709, 17.9], [9.191, 3.913, 14.776]]}, "structure_after_r2SCAN": {"cell_angstrom": [10.5, 10.5, 31.0], "elements": "O O Si O O Si O Si Si O O O Si O O O O O O O O O O Si O O O O O Si Si O Si Si O O O O Si O O O O Si Si O Si Si Si O O Si Si O Si O O O Si O O O Si O Si O O Si O O O Si O O Hf O O O Hf O Hf O O O O O O Hf O O Hf O O O O O Hf O Hf O Hf O Hf O Hf Hf O Hf Hf Hf O Hf O O Hf O O Hf O Hf O Hf O O O O O O O O Hf Hf O Hf O O O O Hf O Hf O O O O O Mo O Mo Mo O O O O O Mo O O O O Dy O Mo O O Mo O O O O O Dy O", "tags": "10111001000001111011110001100110010111100010001010000010110100100001101012122121121112211211112112221122221222212121212211221221111211122221121211111111111111111111111111111", "positions_angstrom": [[6.564, 8.035, 11.538], [4.267, 9.809, 9.044], [2.206, 2.603, 10.657], [7.127, 2.767, 14.019], [0.854, 1.986, 11.35], [1.011, 0.326, 6.997], [6.202, 9.382, 7.124], [8.208, 0.22, 12.279], [4.406, 6.244, 7.465], [1.91, 1.123, 5.895], [3.037, 5.492, 7.856], [6.726, 3.792, 5.436], [10.164, 8.204, 6.884], [0.945, 6.656, 10.557], [1.801, 0.09, 12.994], [3.219, 3.109, 11.787], [9.602, 0.819, 12.951], [7.624, 4.59, 7.854], [2.309, 9.478, 10.706], [6.983, 10.016, 13.156], [1.606, 5.296, 12.784], [3.017, 1.392, 9.977], [8.337, 10.475, 8.114], [10.288, 6.881, 9.425], [7.386, 8.302, 9.162], [1.864, 3.791, 9.588], [8.662, 9.567, 11.217], [5.408, 3.419, 7.718], [9.9, 5.67, 8.419], [2.656, 9.379, 12.283], [5.848, 8.875, 12.754], [10.489, 1.35, 7.702], [3.357, 1.663, 6.422], [1.082, 6.696, 12.2], [8.288, 2.269, 6.782], [10.151, 6.951, 13.055], [2.044, 7.924, 12.642], [3.038, 6.413, 17.126], [7.922, 8.22, 10.66], [9.252, 4.658, 5.932], [2.946, 2.609, 7.703], [0.332, 9.541, 6.271], [4.311, 9.431, 12.493], [2.288, 4.052, 8.031], [7.985, 3.82, 6.464], [8.599, 2.178, 9.418], [7.771, 2.735, 10.669], [4.647, 9.438, 7.503], [2.845, 10.385, 9.512], [0.233, 6.815, 6.249], [1.908, 10.267, 8.221], [6.268, 4.406, 8.707], [8.918, 1.454, 8.02], [4.84, 5.424, 6.1], [3.888, 5.236, 16.444], [10.433, 8.205, 8.498], [5.157, 5.891, 15.636], [6.549, 3.678, 10.125], [7.622, 9.087, 7.777], [9.01, 7.036, 10.486], [4.16, 0.255, 6.65], [5.475, 5.844, 8.674], [0.713, 1.345, 12.864], [4.175, 7.852, 7.256], [10.364, 5.351, 6.887], [8.543, 8.26, 6.724], [1.026, 4.237, 7.03], [5.473, 6.166, 14.074], [5.708, 7.754, 13.91], [4.233, 2.712, 5.506], [7.396, 1.424, 11.522], [5.255, 3.833, 6.121], [0.316, 6.594, 19.844], [6.89, 1.318, 25.239], [7.005, 3.239, 21.129], [6.893, 4.818, 25.248], [1.639, 1.316, 25.239], [8.271, 1.467, 20.942], [2.934, 10.058, 24.87], [8.197, 8.291, 21.379], [6.99, 6.56, 21.119], [9.66, 3.066, 23.48], [5.778, 1.388, 21.606], [2.743, 7.052, 19.462], [2.96, 2.901, 19.725], [9.332, 8.318, 25.291], [6.938, 6.564, 23.287], [1.067, 6.769, 17.908], [1.8, 2.063, 16.692], [6.935, 10.068, 23.282], [1.818, 6.774, 21.197], [8.356, 6.516, 19.535], [3.103, 8.376, 21.536], [5.705, 8.308, 21.61], [6.939, 3.074, 23.285], [0.264, 4.845, 17.957], [9.667, 4.805, 19.854], [1.687, 6.562, 23.287], [2.937, 3.062, 24.873], [6.891, 8.319, 25.24], [7.025, 10.094, 21.122], [5.814, 4.856, 21.605], [8.186, 10.064, 24.865], [4.407, 10.06, 23.48], [0.273, 1.316, 23.765], [8.187, 3.064, 24.869], [3.165, 10.104, 19.565], [8.187, 6.565, 24.872], [2.936, 6.56, 24.874], [0.272, 8.315, 23.766], [4.08, 8.312, 25.297], [4.298, 1.358, 19.943], [4.085, 4.81, 25.299], [4.37, 1.442, 17.687], [5.521, 8.312, 23.769], [0.513, 8.346, 21.577], [4.409, 6.562, 23.486], [2.928, 4.007, 13.465], [1.639, 8.312, 25.242], [0.276, 4.815, 23.77], [0.934, 4.804, 21.474], [1.928, 10.056, 21.182], [9.332, 1.312, 25.29], [9.658, 10.066, 23.474], [5.894, 7.012, 19.42], [4.08, 1.307, 25.292], [1.689, 3.072, 23.286], [10.45, 9.025, 14.998], [10.445, 2.872, 19.97], [0.476, 1.155, 21.585], [4.419, 8.389, 19.872], [5.526, 4.814, 23.773], [8.276, 7.359, 15.465], [1.673, 2.849, 21.148], [4.023, 2.416, 14.879], [4.412, 3.064, 23.486], [1.685, 10.063, 23.283], [9.335, 4.813, 25.293], [5.521, 1.312, 23.767], [7.944, 3.758, 19.228], [9.592, 8.334, 19.926], [1.642, 4.815, 25.247], [5.651, 10.094, 19.716], [9.66, 6.565, 23.483], [0.39, 10.092, 19.646], [4.839, 8.421, 17.451], [3.396, 1.495, 16.237], [9.734, 7.845, 17.916], [3.352, 8.48, 16.428], [9.704, 1.06, 19.734], [6.974, 5.535, 13.664], [4.42, 5.312, 13.237], [7.216, 5.151, 17.215], [2.718, 4.509, 15.54], [8.431, 4.789, 21.468], [9.927, 7.437, 14.861], [8.413, 9.994, 19.56], [6.936, 2.454, 16.861], [0.502, 6.335, 15.827], [1.78, 8.619, 17.246], [0.619, 3.858, 16.023], [9.515, 1.454, 18.111], [6.464, 3.671, 17.905], [4.664, 4.196, 17.42], [1.139, 2.526, 13.92], [8.039, 4.072, 13.526], [8.543, 3.724, 11.76], [5.74, 2.862, 19.513], [3.031, 1.224, 21.57], [3.285, 7.707, 14.924], [3.383, 10.257, 15.706], [7.374, 7.233, 17.66], [9.369, 4.238, 14.654]]}, "notes_on_the_results": {"known_limit": "Where our DFT code holds a lanthanide's 4f shell in the core, it uses pslibrary's PAW files with an added f projector. That projector was set by agreement with VASP, so a repeat in VASP isn't wholly independent. "}, "run_times": ["melt and quench of 2 cells with the learned potential PET-MAD, 64 runs (173 atoms): 3,286 to 8,444 s each on 4 vCPUs (AMD EPYC, Intel Xeon).", "r²SCAN relaxation in our DFT code, 126 runs (173 atoms): 131 to 970 s each on 16 vCPUs (AMD EPYC, Intel Xeon).", "HSE06 single point in our DFT code, 4 runs (173 atoms): 811 to 1,374 s each on 16 vCPUs (AMD EPYC, Intel Xeon)."]}